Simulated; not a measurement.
{"material": "amorphous Zr₄₅Hf₃₆Mg₁₉ oxide", "nominal_atomic_percent": {"Hf": 12.81, "Mg": 6.76, "O": 64.41, "Zr": 16.01}, "how_its_cells_were_made": "The learned potential PET-MAD-S 1.6 cooled 6 melts of about 100 atoms (starting temperature 4300 to 4500 K) at 95 to 290 K/ps, with its pressure corrected to DFT's, to 45% of their starting temperature, and then to 300 K in a few ps. VASP, in r²SCAN+rVV10 without spin, then relaxed each glass's atoms and volume at 0 K. Springs kept the hot anions from pairing. So fast a quench leaves more disorder than a real glass has, and the composition may really crystallise or unmix.", "cell": "Number 3 of 6. One cell's values scatter about the glass's.", "atoms_in_the_cell": {"Hf": 13, "Mg": 7, "O": 65, "Zr": 16}, "structure": {"method": "A learned potential's quench, last relaxed in r²SCAN+rVV10 by our DFT code.", "cubic_cell_side_angstrom": 10.609, "positions_angstrom": {"Hf": [[6.43, 1.51, 4.23], [1.6, 3.31, 2.26], [0.49, 8.94, 7.78], [3.28, 3.65, 9.64], [4.19, 2.56, 6.43], [0.75, 1.29, 10.18], [9.13, 3.57, 4.42], [8.32, 6.22, 9.02], [2.86, 6.05, 7.54], [3.44, 0.67, 1.53], [10.42, 3.96, 8.08], [4.58, 5.19, 4.18], [6.8, 4.32, 6.7]], "Mg": [[7.45, 6.36, 2.42], [4.49, 8.52, 3.46], [10.42, 6.43, 2.81], [3.11, 5.95, 1.58], [6.21, 9.26, 1.35], [1.3, 4.31, 5.37], [5.62, 6.22, 10.05]], "O": [[8.08, 2.31, 3.18], [3.8, 4.18, 7.76], [5.41, 8.75, 5.31], [2.23, 5.32, 9.54], [1.0, 5.3, 7.2], [7.24, 0.4, 8.2], [8.29, 5.13, 5.41], [1.19, 5.2, 1.55], [5.59, 5.93, 5.87], [1.9, 7.72, 8.66], [3.11, 7.81, 6.4], [4.42, 4.89, 0.35], [1.21, 0.06, 8.64], [2.07, 1.19, 3.04], [6.74, 0.2, 0.03], [7.74, 2.59, 5.69], [2.44, 2.4, 0.53], [8.33, 9.23, 1.06], [4.42, 9.79, 2.09], [0.4, 3.37, 3.76], [5.91, 2.65, 7.6], [3.69, 1.06, 7.66], [3.31, 4.14, 2.9], [3.96, 10.57, 10.2], [5.43, 3.45, 5.03], [2.86, 9.32, 4.33], [9.72, 7.02, 7.79], [6.54, 5.78, 8.18], [7.3, 8.01, 8.95], [7.61, 2.86, 0.73], [5.13, 1.94, 2.38], [6.31, 7.9, 2.91], [8.45, 4.37, 8.0], [6.93, 10.55, 2.91], [4.74, 0.9, 5.24], [8.82, 7.54, 3.83], [0.37, 8.29, 5.79], [4.39, 6.94, 8.61], [10.3, 3.35, 6.18], [7.7, 7.89, 6.16], [10.06, 7.13, 1.1], [10.33, 8.59, 9.77], [10.46, 2.73, 0.96], [0.44, 6.0, 4.57], [5.2, 7.93, 0.25], [10.31, 0.8, 5.53], [7.47, 0.09, 5.33], [9.92, 0.06, 2.73], [1.51, 2.79, 8.77], [6.02, 4.97, 2.71], [9.94, 1.89, 8.23], [4.96, 2.52, 10.17], [0.8, 8.5, 3.09], [9.58, 0.44, 10.61], [2.28, 2.65, 5.86], [3.57, 6.82, 3.32], [2.92, 5.47, 5.45], [1.51, 10.46, 0.8], [10.01, 5.11, 9.84], [4.89, 9.38, 7.95], [1.79, 10.31, 6.25], [7.51, 5.66, 0.29], [9.33, 9.86, 7.68], [8.97, 4.96, 2.72], [2.41, 7.58, 0.61]], "Zr": [[10.42, 9.18, 1.3], [9.1, 4.22, 0.89], [5.72, 3.49, 1.3], [8.6, 0.98, 6.79], [3.83, 9.91, 6.21], [5.44, 0.9, 9.0], [2.04, 7.39, 4.69], [0.87, 6.71, 10.27], [0.97, 10.4, 4.09], [3.68, 8.56, 9.86], [7.34, 8.87, 4.34], [8.27, 0.86, 1.62], [9.47, 6.86, 5.73], [1.14, 1.46, 7.0], [5.9, 7.64, 7.16], [8.27, 9.71, 9.51]]}}, "density": {"method": "The volume that VASP's r²SCAN+rVV10 gave after the learned potential's quench.", "known_error": "It was 4% from the measured density (root mean square) in 45 oxide glasses and dense films.", "g_per_cm3": 6.94}, "thermal_conductivity": {"method": "Calculated by the harmonic theory of Allen and Feldman, in r²SCAN+rVV10 without spin, by our plane-wave PAW DFT code. That relaxed the cell's atoms again at its volume, to 0.003 eV/Å, and found its force constants by perturbation theory, at 500 eV and Γ. They were interpolated to 4×4×4 wavevectors, with the long-ranged forces of the Born charges. A mode's diffusivity sums its couplings to the others by the heat flux, and we gave that sum's delta function a Gaussian's standard deviation of 1.2 meV, which is four spacings of the lower half of the modes. The modes have Bose–Einstein statistics, and the structure is frozen at every temperature. Anharmonicity, the long free paths of sound waves, any electrons' heat and a film's interfaces are left out.", "known_error": "It usually reads low, and it failed its check on films. For about 55 bulk oxide glasses at room temperature, it gave a median 0.8 of the measured value, and 0.65 to 1.1 for eight in ten. About a quarter of those were measured as diffusivities, which we multiplied by our own heat capacities. For 19 oxide and nitride films the median was 0.8 too, but that range was 0.5 to 1.6, and it predicted the changes between one laboratory's films no better than assuming none. In–Zn and In–Ga–Zn oxides read 0.45 to 0.75, and no oxide of Hf or Zr could be checked. Other temperatures are nearly unchecked, and the cold values can be much lower still, as Si₃N₄'s was at 100 K.", "at_300_k_w_per_m_k": 0.955, "along_x_y_and_z_at_300_k_w_per_m_k": [0.976, 0.942, 0.948], "by_temperature_w_per_m_k": {"100 K": 0.438, "150 K": 0.635, "200 K": 0.781, "250 K": 0.883, "300 K": 0.955, "400 K": 1.04, "500 K": 1.09, "600 K": 1.12}}, "dielectric_response": {"method": "Perturbation theory in r²SCAN+rVV10 by our DFT code, on a shifted 2×2×2 mesh, with the ions' part from the harmonic modes at Γ. One soft mode can dominate that part in a cell.", "known_error": "These weren't themselves checked against measurements. In 356 oxide cells both constants were a median 2% above those of a method in VASP, whose static constant erred by about 25% against measured oxides. That one was 1.6 to 1.8 times too high for five of nine films with much La or Zr, and only 0.4 to 0.6 of the four highest measured constants, those of Nb₂O₅, SrTa₂O₆, LaLuO₃ and a bismuth borate.", "electronic_dielectric_constant": 4.45, "static_dielectric_constant": 22.1, "mean_born_charges_e": {"Hf": 5.05, "Mg": 2.2, "O": -2.48, "Zr": 5.03}}, "notes_on_the_results": {"remarks": ["1 of the 6 melts showed Bragg peaks at first, and ended amorphous only when cooled again, faster."]}, "run_times": ["r²SCAN+rVV10 relaxation, perturbation theory with a field and Allen–Feldman sums in our DFT code (101 atoms): 773 s on 16 vCPUs (AMD EPYC)."]}